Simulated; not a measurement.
{"formula": "CrCl2F", "space_group": "Immm", "property": "refractive index and optical absorption", "method": {"name": "r²SCAN+U+rVV10 by independent particles, moved to HSE06's gap, without excitons, local fields, phonons or spin–orbit coupling", "program": "dft", "known_error": "We have no test on magnets, and in our tests on 54 other crystals with direct gaps over 1.2 eV, it missed the refractive index measured below the gap by 3% on average."}, "notes": ["In a magnet one shift for all transitions is crude, and those within an ion's own shell, which colour many such crystals, are missing. Local fields would lower the index and the absorption most for light polarised perpendicular to its layers. In our tests on four layered semiconductors, that index less the one within the layers was 0.2 to 0.6 too high, so a large birefringence may be half the real one, and a small one many times too small or of the wrong sign.", "The onsets share the error of HSE06's gap. In our tests on 44 magnetic insulators of 3d metals, HSE06 missed the measured gap, mostly an edge of absorption, by 0.7 eV on average, and was usually too wide.", "The remaining notes are on the crystal's structure and ground state.", "In our tests on five chlorides and bromides, the gap in r²SCAN with a U was up to 1.5 eV too narrow. We have tested no fluoride, whose gap may be several eV too narrow.", "r²SCAN+U+rVV10 can choose the wrong magnetic order, or give one to a crystal that really has none."], "caution": "Some of these results are doubtful; see the notes after them.", "structure": {"cell": {"a": 3.397, "b": 3.817, "c": 11.604}, "sites": [["Cr", "2a", 0, 0, 0], ["Cl", "4j", 0.5, 0, 0.1397], ["F", "2d", 0.5, 0, 0.5]], "relaxed_in": "r²SCAN+U+rVV10 (U = 1 eV on Cr)", "starting_structure": "a calculated one from the Alexandria database"}, "values": {"refractive_index_at_long_wavelengths": 1.9, "electronic_permittivity": 3.63, "refractive_index_at_589_nm": 1.96, "refractive_index_at_589_nm_by_polarisation": {"along a": 2.12, "along b": 1.72, "along c": 2.01}, "birefringence_at_long_wavelengths": 0.347, "birefringence_at_589_nm": 0.398, "abbe_number": 23, "onset_of_direct_absorption_at_1_per_μm_eV": 4.08, "onset_above_band_gap_eV": 0.35, "onset_of_direct_absorption_at_10_per_μm_eV": 4.43, "direct_absorption_at_589_nm_per_μm": 0, "efficiency_of_an_ideal_solar_cell_0.5_μm_thick_by_direct_absorption_percent": 0.0}, "ground_state": {"method": "r²SCAN+U+rVV10", "program": "dft", "energy_above_hull_meV_per_atom": 20, "magnetic_order": "antiferromagnetic"}, "notes_on_the_results": {"notes": ["Every transition is moved up by 1.25 eV, which makes the least direct gap 3.90 eV, as in HSE06. The band gap in HSE06 is 3.73 eV, and without phonons nothing is absorbed between the two.", "The transition across r²SCAN+U+rVV10's least direct gap is weak: its Kane energy 2|p|²/m is 0.02 eV, as a mean over polarisations (0.00 along a, 0.02 along b and 0.03 along c). The first transition at that point whose mean Kane energy is 1 eV or more lies 2.67 eV higher.", "Some polarisation reaches 1 per μm at 4.04 eV, and at 4.15 eV all of them do, a spread of 0.11 eV. By axis, it is first reached at 4.15 eV along a, 4.11 eV along b and 4.05 eV along c.", "Up to 11 eV, the mean ε₂, smoothed by 0.1 eV, has peaks of 3.6 at 5.2 eV, 4.6 at 7.0 eV, 2.2 at 8.2 eV and 2.0 at 9.2 eV.", "The order of its spins splits polarisations that the given structure makes alike, so the spread of the onsets is unsure, and the birefringence may owe something to that order."]}, "run_times": {"this_property": ["HSE06 single point with band energies (8 atoms, 60 k-points, bands at 7 k-points, spin-polarised): 11 s on 16 vCPUs (AMD EPYC).", "r²SCAN+U+rVV10 single point with independent-particle optics (8 atoms, 288 k-points, 76 bands, k·p interpolation between the k-points, spin-polarised): 50 s on 16 vCPUs (Intel Xeon).", "r²SCAN+U+rVV10 single point with independent-particle optics (8 atoms, 288 k-points, 1 k-point for the optics, 25 empty bands, spin-polarised): 11 s on 16 vCPUs (Intel Xeon).", "Together these used 19 vCPU-minutes."]}}